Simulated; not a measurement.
{"formula": "Sr3TaO6", "space_group": "C2/m", "property": "magnetic ordering temperature, exchange couplings and magnons", "method": {"name": "r²SCAN linear response, with a classical Monte Carlo", "program": "The DFT code and UppASD 6.0.2"}, "notes": ["These values belong to the calculated collinear order, which may well not be the real one, and another order would have others.", "The spins are turned slightly, with all the electrons free to relax, and the energy is mapped on E = −Σ J e·e over pairs of unit vectors, so a positive J favours parallel spins.", "The Curie–Weiss temperature is much rougher than an ordering temperature, and can have the wrong sign where couplings compete.", "A coupling's neighbours are the number of such pairs that an atom of its first site has, on average.", "An element's sites are numbered as they come in the structure.", "The values leave out spin–orbit coupling.", "The remaining notes are on the crystal's structure and ground state.", "r²SCAN can give a metal moments that are too large, or that the real one lacks, and can choose the wrong order."], "caution": "Some of these results are doubtful; see the notes after them.", "values": {"curie_temperature_K": 108, "mean_field_temperature_K": 169, "curie_weiss_temperature_K": 169, "model_keeps_the_order": true, "magnon_bandwidth_meV": 312, "spin_wave_stiffness_meV_Å2": 587, "exchange_stiffness_pJ_per_m": 1.5, "mean_spins_with_what_they_induce_μB": {"O1": 0.5}, "chief_couplings": [{"pair": "O1–O1", "distance_Å": 3.45, "neighbours": 2, "J_meV": 4.9}, {"pair": "O1–O1", "distance_Å": 4.01, "neighbours": 1, "J_meV": 22.1}, {"pair": "O1–O1", "distance_Å": 5.04, "neighbours": 1, "J_meV": 1.2}, {"pair": "O1–O1", "distance_Å": 5.74, "neighbours": 1, "J_meV": 0.7}, {"pair": "O1–O1", "distance_Å": 6.01, "neighbours": 2, "J_meV": 0.34}, {"pair": "O1–O1", "distance_Å": 6.01, "neighbours": 2, "J_meV": 0.11}, {"pair": "O1–O1", "distance_Å": 6.12, "neighbours": 4, "J_meV": 0.4}, {"pair": "O1–O1", "distance_Å": 10.38, "neighbours": 2, "J_meV": 1.1}, {"pair": "O1–O1", "distance_Å": 10.38, "neighbours": 4, "J_meV": 0.0}]}, "structure": {"cell": {"a": 10.259, "b": 6.016, "c": 6.008, "beta": 123.45}, "sites": [["Sr", "2a", 0, 0, 0], ["Sr", "4i", 0.245, 0, 0.7157], ["Ta", "2d", 0, 0.5, 0.5], ["O", "4i", 0.2853, 0, 0.1649], ["O", "8j", 0.0692, 0.2694, 0.3501]], "relaxed_in": "r²SCAN", "starting_structure": "a calculated one from the Alexandria database"}, "ground_state": {"method": "r²SCAN", "program": "dft", "energy_above_hull_meV_per_atom": 104, "magnetic_order": "ferromagnetic"}, "notes_on_the_results": {"notes": ["No d or f shell in it has a moment of over 0.25 μB, so the model takes the atoms with the largest moments for its spins. Such moments needn't act as rigid spins, so its temperatures may be far off.", "An oxide or a halide without a gap is often a false metal, whose couplings can be far from the real crystal's.", "In this calculation it is a metal. The moment on O2 (0.12 μB) counts as induced, and not as a spin. Induced moments are by Hirshfeld's partitioning.", "All of one atom's couplings add up to: O1 +43.7 meV. The model fades them out between 12 and 24 Å, and each sum is of the faded ones, though the chief couplings are given whole.", "In the model this order is stable against every small turn, so no spiral, canting or other order lies lower.", "Moments this small change their size as they turn, which the model leaves out, so the temperatures may be wrong by a factor of two or more.", "The magnons are from linear spin-wave theory without anisotropy. Their stiffness is the geometric mean of three principal values that run from 410 to 830 meV Å². The higher magnons would be broadened by the electrons' spin flips. The model holds these small moments at a fixed size, so its magnons may be far off.", "The response is on a k-mesh of 576 points, with a smearing of 0.1 eV.", "A metal's distant couplings converge slowly. In our test on 142 metals of up to 16 atoms, by the force theorem, a k-mesh 1.5 times as fine, with the couplings faded out by 36 Å, changed the mean-field temperature by a median 1%. It changed those stiffnesses and magnon speeds that we would give as values by a median 3%, and one in ten by over 14%, and it reversed the order's stability against small turns in 9 of the metals.", "The remaining notes are on the crystal's structure and ground state.", "The crystal's carriers and moments are those of holes in its anions' p bands. A functional without exact exchange spreads such holes too far, and so can a hybrid on the same symmetric structure. A real crystal would probably trap them, on single anions or in bonds between two, and not be a magnetic metal."]}, "run_times": {"this_property": ["r²SCAN single point (10 atoms, 105 k-points, spin-polarised, light settings): 14 s on 4 vCPUs (AMD EPYC).", "r²SCAN single point with exchange couplings (10 atoms, 576 k-points, spin-polarised): 8.8 min on 8 vCPUs (Intel Xeon).", "UppASD, classical Heisenberg Monte Carlo temperature scan with the model's ground state and spin waves (2 spins and 753 couplings per cell, supercells of some thousands of spins): 3.6 min on 2 vCPUs (Intel Xeon).", "Together these used 78 vCPU-minutes."]}}